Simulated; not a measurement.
{"formula": "Pt2CuAl", "space_group": "P4/mmm", "property": "phonon-limited electrical resistivity", "method": {"name": "Harmonic phonons and their coupling to the electrons by linear response in r²SCAN, without spin–orbit coupling, and then the Boltzmann equation, whose result our own script scales to the converged plasma energy", "program": "dft", "known_error": "In our tests it gave 0.35 to 1.6 times the measured resistivities of 37 compounds, and typically 0.85 times."}, "notes": ["The mesh of phonons stands for a supercell 12 Å wide. The electrons' smearing of 0.4 eV, with which the phonons were calculated, can hide a weak charge-density wave. For the sums over the Fermi surface, the phonons and their coupling were interpolated onto a much denser mesh.", "The resistivity that is given without an axis is the inverse of the conductivity's mean over directions, the mean free path is a mean too, and the plasma energy a root mean square.", "Spin–orbit coupling is left out, which may matter with Pt.", "In our tests on 20 superconductors, λ in r²SCAN was typically 1.5 times the value inferred from experiment.", "The remaining notes are on the crystal's structure and ground state.", "A real form can lie above another if it is made at high pressure or temperature. DFT can also misrank two forms, as r²SCAN puts rutile above anatase, and hcp Co above bcc."], "caution": "Some of these results are doubtful; see the notes after them.", "values": {"resistivity_300K_microohm_cm": 11, "resistivity_by_axis_300K_microohm_cm": {"a": 12, "c": 9.1}, "resistivity_rise_300K_percent_per_K": 0.35, "resistivity_77K_microohm_cm": 2.1, "resistivity_of_8nm_wire_along_best_of_three_axes_300K_microohm_cm": 27, "current_weighted_mean_free_path_300K_nm": 20, "drude_lifetime_300K_fs": 23, "electronic_thermal_conductivity_by_wiedemann_franz_300K_W_per_m_K": 66, "plasma_energy_eV": 4.4, "plasma_energy_by_axis_eV": {"a": 3.8, "c": 5.2}, "root_mean_square_fermi_speed_1e6_m_per_s": 0.75, "states_of_both_spins_at_fermi_level_per_eV_per_atom": 0.18, "electron_phonon_coupling_lambda": 0.17, "transport_electron_phonon_coupling": 0.2, "phonon_energy_below_which_half_of_the_transport_coupling_lies_meV": 9.8, "phonon_energy_below_which_half_of_the_resistivity_at_77K_lies_meV": 8.9}, "structure": {"cell": {"a": 3.966, "c": 3.497}, "sites": [["Pt", "2e", 0, 0.5, 0.5], ["Cu", "1a", 0, 0, 0], ["Al", "1c", 0.5, 0.5, 0]], "relaxed_in": "r²SCAN", "starting_structure": "a calculated one from the Materials Project"}, "ground_state": {"method": "r²SCAN", "program": "dft", "energy_above_hull_meV_per_atom": 12, "magnetic_order": "none"}, "notes_on_the_results": {"notes": ["In μΩ cm, the resistivity is 1207 times the transport coupling, λ_tr, over the square of the plasma energy in eV, times 0.97 for how fully 300 K excites the phonons, and times 0.91 for the rest: the current favours the states that scatter least, and the bands change within kT of the Fermi level. The rise with temperature and the value at 77 K are by Ziman's formula, which at 77 K lay 10 to 80% above the full Boltzmann equation in our tests.", "The wire is a square one along c, the best of three directions at right angles, whose walls scatter every electron diffusely. Wires in other directions may differ: in our two tests on cubic metals, they gave up to 7% more in NiAl, and about twice as much in ReO₃.", "The mean free path isn't scaled to the converged plasma energy, and its convergence with the mesh for the Fermi surface wasn't checked. With an eighth of the points on the mesh for the Fermi surface, the resistivity comes out 1% lower, and the wire's differs by 1%. The full mesh's density of states is within 3% of the converged one. The phonons' own mesh wasn't refined. At q = (0.5, 0, 0), q = (0.5, 0, 0.5), q = (0.5, 0.5, 0) and q = (0.5, 0.5, 0.5) in the reciprocal axes of the cell that is given, where a distortion would double the primitive cell, the phonons are merely interpolated, so an instability there could be missed.", "The remaining notes are on the crystal's structure and ground state.", "The crystal lies 12 meV per atom above another structure of this formula, one from Alexandria in space group I4/mmm."]}, "run_times": {"this_property": ["r²SCAN single point (4 atoms, 160 k-points): 5 s on 4 vCPUs (AMD EPYC).", "r²SCAN relaxation (4 atoms, 686 k-points, 4 steps): 11 s on 4 vCPUs (AMD EPYC).", "r²SCAN relaxation (4 atoms, 3,744 k-points, 4 steps): 8 s on 16 vCPUs (AMD EPYC).", "r²SCAN DFPT electron–phonon coupling with its ground state, Boltzmann resistivity and Eliashberg equations (4 atoms, 972 k-points, 36-point q-mesh, 18,432-point fine k- and q-mesh): 3.6 min on 60 vCPUs (Intel Xeon).", "Together these used 3.6 vCPU-hours."]}}